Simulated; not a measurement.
{"formula": "GaSi3C3N", "space_group": "Pm", "property": "quasiparticle band gap", "method": {"name": "G₀W₀ from r²SCAN, without phonons or spin–orbit coupling, but for the values that name the coupling", "program": "dft", "known_error": "In our tests on 44 semiconductors without heavy atoms, none an oxide, G₀W₀ from r²SCAN missed the measured band gap by 0.15 eV on average, and was more often too wide."}, "notes": ["For the gap with spin–orbit coupling, each band edge is moved as the coupling moves it in r²SCAN.", "Excitons absorb light below this gap: by some tens of meV in a covalent semiconductor, by up to several tenths of an eV in an oxide, and by 1 to 4 eV where molecular ions or separate groups, such as NO₂⁻ or VO₄³⁻, hold them.", "The DFT code gives the quasiparticle levels, and our own scripts extrapolate them in plane waves and k-points and interpolate them onto a denser mesh of k-points.", "Coordinates of k are in the reciprocal axes of the conventional cell."], "caution": "Some of these results are doubtful; see the notes after them.", "values": {"band_gap_eV": 3.94, "gap_type": "indirect", "valence_top_at": "Γ", "conduction_bottom_at": "near k = (0.38, 0.5, −0.5)", "least_direct_gap_eV": 4.58, "least_direct_gap_at": "Γ", "numerical_error_eV": 0.07, "quasiparticle_weight_at_valence_top": 0.8, "quasiparticle_weight_at_conduction_bottom": 0.83, "gap_between_the_same_states_in_r²SCAN_eV": 3.03, "gap_between_the_same_states_with_bare_exchange_eV": 9.8, "band_gap_with_spin_orbit_eV": 3.94, "least_direct_gap_with_spin_orbit_eV": 4.58}, "structure": {"cell": {"a": 5.072, "b": 3.092, "c": 5.364, "beta": 90.24}, "sites": [["Ga", "1a", 0, 0, 0], ["Si", "1a", 0.4933, 0, 0.6675], ["Si", "1b", 0.5005, 0.5, 0.1738], ["Si", "1b", 0.9893, 0.5, 0.5014], ["C", "1a", 0.3956, 0, 0.0061], ["C", "1a", 0.8629, 0, 0.652], ["C", "1b", 0.3637, 0.5, 0.5009], ["N", "1b", 0.8582, 0.5, 0.1903]], "relaxed_in": "r²SCAN", "starting_structure": "a calculated one from the Alexandria database"}, "ground_state": {"method": "r²SCAN", "program": "dft", "energy_above_hull_meV_per_atom": 43, "band_gap_eV": 3.03, "magnetic_order": "none"}, "notes_on_the_results": {"notes": ["Those differ slightly, which adds to the error of any difference between the runs, and can by itself fail a check.", "On 64 k-points, with the screening and the empty bands cut off at 100 eV, G₀W₀'s gap is an unconverged 3.62 eV. Extrapolating the mesh, from 32 and 64 points, changes that by 0.00 eV. Extrapolating the basis, by runs with harder PAW files and cutoffs of up to 260 eV on a coarser mesh, and by a remainder that is fitted to higher cutoffs in small cells, changes it by +0.32 eV. An edge lies between the mesh's points, where the correction is interpolated. The numerical error is about ±0.07 eV, mostly from the basis.", "Spin–orbit coupling changes r²SCAN's gap by under 0.02 eV."]}, "run_times": {"this_property": ["G₀W₀@r²SCAN quasiparticle energies with their ground state, 3 runs (8 atoms, 212 bands, 100 eV screening cutoff): from 10 s (12 k-points) to 35 s (64 k-points) on 4 vCPUs (AMD EPYC), summing to 62 s.", "G₀W₀@r²SCAN quasiparticle energies with their ground state, 3 runs (8 atoms, 12 k-points): from 73 s (231 bands, 105 eV screening cutoff) to 9.5 min (826 bands, 260 eV screening cutoff) on 4 vCPUs (AMD EPYC), summing to 13 min.", "r²SCAN single point with band energies, 2 runs (8 atoms, 108 k-points): 7 s (bands at 24 k-points) and 7 s (bands at 1 k-point) on 4 vCPUs (AMD EPYC).", "r²SCAN+SOC single point with band energies (8 atoms, 108 k-points, with a search for the band edges over many further k-points): 8 s on 16 vCPUs (AMD EPYC).", "Together these used 60 vCPU-minutes."]}}